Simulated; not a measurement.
{"formula": "Ca2Pd3PtGa4", "space_group": "P-4m2", "property": "plasma frequency and Fermi velocity", "method": {"name": "r²SCAN", "program": "The DFT code and BoltzTraP2 26.3.1", "known_error": "In our tests on 28 metals, its plasma frequencies missed the measured ones by 13% in the median and were mostly too high, most of all in the magnets Fe and FeSn, at 1.7 and 2.6 times the measured."}, "notes": ["BoltzTraP2 interpolated the bands from 276 irreducible k-points. The sums over the Fermi surface are at 300 K, without spin–orbit coupling. The plasma frequency is Drude's, unscreened. All electrons are taken to have one mean free path λ, which isn't calculated. Correlations that make electrons heavier are left out."], "values": {"plasma_frequency_eV": 4.56, "rms_fermi_velocity_1e5_m_per_s": 5.54, "resistivity_times_mean_free_path_1e-16_ohm_m2": 14.1, "lowest_plasma_frequency_eV": 4.04, "highest_plasma_frequency_eV": 4.81, "resistivity_times_mean_free_path_along_best_axis_1e-16_ohm_m2": 12.0, "resistivity_times_mean_free_path_along_worst_axis_1e-16_ohm_m2": 22.1}, "structure": {"cell": {"a": 4.157, "c": 10.782}, "sites": [["Ca", "2g", 0, 0.5, 0.2503], ["Pd", "1a", 0, 0, 0], ["Pd", "2g", 0, 0.5, 0.6367], ["Pt", "1b", 0.5, 0.5, 0], ["Ga", "1c", 0.5, 0.5, 0.5], ["Ga", "1d", 0, 0, 0.5], ["Ga", "2g", 0, 0.5, 0.8684]], "relaxed_in": "r²SCAN", "starting_structure": "a calculated one from the Alexandria database"}, "ground_state": {"method": "r²SCAN", "program": "dft", "energy_above_hull_meV_per_atom": 29, "magnetic_order": "none"}, "notes_on_the_results": {"notes": ["The plasma frequency is 4.81 eV in the ab plane and 4.04 along c, with a root mean square of 4.56. On their own k-mesh, these sums have 0.48 states per eV and atom at the Fermi level.", "The resistivity times λ is 12.0 × 10⁻¹⁶ Ω m² in the ab plane and 22.1 along c, with a harmonic mean of 14.1."]}, "run_times": {"this_property": ["r²SCAN single point with band energies (10 atoms, 256 k-points, bands at 50 k-points): 29 s on 4 vCPUs (AMD EPYC).", "r²SCAN single point with band energies, 4 runs (10 atoms, 256 k-points): from 13 s (bands at 126 k-points) to 28 s (bands at 320 k-points) on 16 vCPUs (AMD EPYC), summing to 86 s.", "BoltzTraP2, band interpolation and Boltzmann transport, 3 runs (10 atoms, 9 bands): from 8 s (50 irreducible k-points) to 10 s (276 irreducible k-points) on 4 vCPUs (AMD EPYC), summing to 26 s.", "Together these used 27 vCPU-minutes."]}}